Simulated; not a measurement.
{"formula": "Rb3(O2)F2", "space_group": "Immm", "property": "orbital make-up of the electronic states", "method": {"name": "r²SCAN, with Löwdin's projections of the states", "program": "our DFT code", "known_error": "In our tests on 61 crystals, our DFT code and VASP agreed within 0.05 eV on a centre and 1 point on a share nine times in ten, but another choice of orbitals often changes a share by 10 to 60% of itself, and typically moves a centre by 0.1 eV, or by 0.3 for an early metal's d and 0.7 for a metal's p."}, "notes": ["Our DFT code projects the states on free atoms' orbitals, made orthogonal by Löwdin's method, and our own script averages over energy, so counts and shares are approximate.", "A shell's centre is the mean energy of the middle 80% of its filled states, over all its element's atoms, and its marks are the means around their 10% and 90% points. Its count includes its share of the bonds, so a formally empty shell has one too.", "What a shell has below the lowest energy that is counted, as in the 2s bands of N, O and F, is left out, so its count can be short.", "Energies are from the valence-band top, and states are counted down to −12 eV, or −17 for Rb 4p. A shell may have gaps between its marks, so its centre is a mean and needn't be a level. Weight in a distant band can pull a mark far out, and the centre too.", "The shares of the highest filled and the lowest empty state are means over any states that are degenerate with them. Those within 0.3 eV can differ, since a flatter band nearby can outweigh that state.", "The rest of the states lies in shells that aren't named, such as most elements' outer s, or in no orbital, as between the atoms. Most metals' empty p shells aren't projected on, so their neighbours' counts and shares take in part of that weight.", "These states are calculated without spin–orbit coupling, which would split Rb 4p.", "The remaining notes are on the crystal's structure and ground state.", "Where the moments lie on non-metals, the gap in r²SCAN can be far narrower than a hybrid functional's.", "r²SCAN can choose the wrong magnetic order, or give one to a crystal that really has none."], "caution": "The crystal's structure or ground state is in some doubt; see the notes after the results.", "values": {"filled_shells": {"Rb 4p": {"electrons_per_atom": 6.0, "centre_eV": -10.27, "lower_mark_eV": -10.6, "upper_mark_eV": -10.0}, "O 2p": {"electrons_per_atom": 4.3, "centre_eV": -4.32, "lower_mark_eV": -6.9, "upper_mark_eV": -0.3}, "F 2p": {"electrons_per_atom": 5.8, "centre_eV": -2.99, "lower_mark_eV": -3.2, "upper_mark_eV": -2.8}}, "shares_within_0.3_eV_of_the_valence_band_top_percent": {"O 2p": 96, "the rest": 4}, "shares_within_0.3_eV_of_the_conduction_band_bottom_percent": {"O 2p": 96, "the rest": 4}, "shares_of_the_highest_filled_state_percent": {"O 2p": 97, "the rest": 3}, "shares_of_the_lowest_empty_state_percent": {"O 2p": 94, "the rest": 5}, "other_spins_edge_below_the_valence_band_top_eV": 0.46, "other_spins_edge_above_the_conduction_band_bottom_eV": 2.77, "top_and_bottom_have_opposite_spins": false}, "structure": {"cell": {"a": 4.231, "b": 5.624, "c": 12.799}, "sites": [["Rb", "2a", 0, 0, 0], ["Rb", "4i", 0, 0, 0.3037], ["O", "4j", 0.5, 0, 0.4481], ["F", "4j", 0.5, 0, 0.1628]], "relaxed_in": "r²SCAN", "starting_structure": "a calculated one from the Alexandria database"}, "ground_state": {"method": "r²SCAN", "program": "our DFT code", "energy_above_hull_meV_per_atom": 23, "magnetic_order": "ferromagnetic", "kind_of_order_is_decided_in_this_method": false}, "notes_on_the_results": {"notes": ["The highest energy at which Rb 4p holds most of the states is −9.96 eV, and the next band begins 3.00 eV above that.", "The remaining notes are on the crystal's structure and ground state.", "The magnetic order is undecided, since the lowest states are too close to rank with confidence.", "The gap depends on the order: in r²SCAN and on the same k-points, another state, with opposed spins and no net moment, has a gap that is 0.09 eV wider."]}, "run_times": {"this_property": ["Our DFT code, r²SCAN single point with density of states (7 atoms, 6×6×6 k-mesh, 14×14×14 k-mesh for the density of states, spin-polarised): 45 s on 16 vCPUs (Intel Xeon)."]}}